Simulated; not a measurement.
{"formula": "K4Ta2S11", "space_group": "P-1", "property": "spin–orbit splittings at the band edges", "method": {"name": "r²SCAN with spin–orbit coupling", "program": "dft", "known_error": "In our tests on 11 semiconductors with no atom heavier than tellurium, r²SCAN's split-off energies were typically 5% under the measured ones (in Carrier and Wei, arXiv:cond-mat/0403409), while its gaps are usually too narrow, and its spin splittings have had only one test against measurement (Sakano et al., arXiv:1205.3005)."}, "notes": ["The bands, and so the gap, were made self-consistent with spin–orbit coupling, with no atom moved.", "The crystal has an inversion, which with time reversal keeps every level twofold, so no band's spins are split.", "Coordinates of k are in the reciprocal axes of the conventional cell.", "The remaining notes are on the crystal's structure and ground state.", "The gap in r²SCAN+rVV10 is typically 20 to 30% too narrow, by our tests."], "values": {"r²SCAN_gap_without_the_coupling_eV": 1.94, "r²SCAN_gap_with_the_coupling_eV": 1.92, "valence_top_at": "near k = (0.13, −0.21, 0.25)", "conduction_bottom_at": "near k = (−0.33, 0.25, 0.08)", "valence_spin_splitting_meV": 0, "valence_spin_splitting_coefficient_α_eV_Å": 0, "conduction_spin_splitting_meV": 0, "conduction_spin_splitting_coefficient_α_eV_Å": 0}, "structure": {"cell": {"a": 7.424, "b": 11.392, "c": 11.392, "alpha": 68.21, "beta": 86.92, "gamma": 82.06}, "sites": [["K", "2i", 0.0344, 0.2987, 0.1782], ["K", "2i", 0.2384, 0.8628, 0.5081], ["K", "2i", 0.2535, 0.828, 0.0678], ["K", "2i", 0.2952, 0.4611, 0.3887], ["Ta", "2i", 0.1585, 0.3618, 0.806], ["Ta", "2i", 0.251, 0.1342, 0.6646], ["S", "2i", 0.0129, 0.3157, 0.6369], ["S", "2i", -0.0071, 0.9995, 0.253], ["S", "2i", 0.1023, 0.5759, 0.1108], ["S", "2i", 0.173, 0.1269, 0.9138], ["S", "2i", 0.2207, 0.5626, 0.6363], ["S", "2i", 0.2684, 0.8978, 0.7665], ["S", "2i", 0.2803, 0.1569, 0.4594], ["S", "2i", 0.3294, 0.2161, 0.9932], ["S", "2i", 0.3485, 0.5219, 0.8094], ["S", "2i", 0.456, 0.2901, 0.6718], ["S", "2i", 0.4408, 0.9028, 0.2571]], "relaxed_in": "r²SCAN+rVV10", "starting_structure": "a calculated one from the Materials Project"}, "ground_state": {"method": "r²SCAN+rVV10", "program": "dft", "energy_above_hull_meV_per_atom": 0, "magnetic_order": "none"}, "notes_on_the_results": {"notes": ["Without the coupling, neither edge is a threefold level that lies clear of the other bands, so no split-off energy is given."]}, "run_times": {"this_property": ["r²SCAN single point, 2 runs (34 atoms): 12 s (12 k-points) and 19 s (45 k-points) on 16 vCPUs (AMD EPYC).", "r²SCAN single point with band energies, 3 runs (34 atoms, 12 k-points): from 20 s (bands at 30 k-points) to 49 s (bands at 84 k-points) on 16 vCPUs (AMD EPYC), summing to 1.7 min.", "r²SCAN+SOC single point with band energies (34 atoms, 12 k-points, with a search for the band edges over many further k-points): 73 s on 16 vCPUs (AMD EPYC).", "Together these used 55 vCPU-minutes."]}}